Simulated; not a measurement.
{"series": "A free film of Al2O3, 8 layers of cations thick, with 8 in each, at its crystal's own lattice, doped with 1 × (1 Y for Al) in the cell", "what_changes": "the phase and its face", "about": "These values are gathered from the members' own records, and the series may have further members that aren't given here. A pair of members is compared in the methods that have both. The methods disagree on it if two put it in opposite orders, each by more than any stated margin, and it's otherwise too close to tell if one is within that margin. Signs are counted likewise. A percentage is null where the mean size is within the margin. Agreement between methods doesn't show that they're right.", "quantities": [{"quantity": "the segregation energy from the middle to the top layer, in eV for each atom of the first-named dopant", "methods_and_checks": ["Single points, in VASP unless another code is named, on r²SCAN+rVV10 structures that the learned potential PET-MAD searched, at 0 K with static nuclei. One-shot HSE06 is HSE06's energy and levels on r²SCAN+rVV10's orbitals, without self-consistency. Each member is in the lowest form that was found to keep its phase and its dopants' depth, and their sites in those needn't be alike. r²SCAN+rVV10's segregation energies, against 4 estimated from annealed surfaces (Y in ZrO2 and Al2O3, Ca in MgO and Mg in Al2O3): 143% off on average (our mark is 50%), and 3 are too large in size; 4 of 4 have the right sign. This missed our marks. Their trends across dopants, and the solution energies, are unchecked. A search with twice the effort, from another seed, found a lower form, by over 0.05 eV a cell, in 3 of 35 of the dopants' depths that keep their phase. The largest gain was 1.05 eV a cell, or 70% of their mean solution energy."], "members": [{"member": "α (corundum, R-3c), (01-12)", "r²SCAN+rVV10": -2.52, "r²SCAN": -2.533, "PBEsol": -2.249, "LDA": -2.213}, {"member": "α (corundum, R-3c), (10-10)", "r²SCAN+rVV10": -2.087, "r²SCAN": -2.116, "PBEsol": -1.866, "LDA": -1.835}], "agreement": {"margin": 0.03, "all methods": {"on_each_member's_sign": {"agree": 2, "disagree": 0}, "on_each_pair's_order": {"agree": 1, "disagree": 0}}, "r²SCAN against r²SCAN+rVV10": {"on_each_member's_sign": {"agree": 2, "disagree": 0}, "on_each_pair's_order": {"agree": 1, "disagree": 0}, "mean_difference": -0.021, "mean_absolute_difference_as_percent_of_the_mean_size": 0.9, "mean_absolute_difference_in_changes_between_members_as_percent_of_their_mean_size": 3.7}, "PBEsol against r²SCAN+rVV10": {"on_each_member's_sign": {"agree": 2, "disagree": 0}, "on_each_pair's_order": {"agree": 1, "disagree": 0}, "mean_difference": 0.246, "mean_absolute_difference_as_percent_of_the_mean_size": 10.7, "mean_absolute_difference_in_changes_between_members_as_percent_of_their_mean_size": 11.5}, "LDA against r²SCAN+rVV10": {"on_each_member's_sign": {"agree": 2, "disagree": 0}, "on_each_pair's_order": {"agree": 1, "disagree": 0}, "mean_difference": 0.28, "mean_absolute_difference_as_percent_of_the_mean_size": 12.1, "mean_absolute_difference_in_changes_between_members_as_percent_of_their_mean_size": 12.7}}}, {"quantity": "the segregation energy from the middle to the second layer, in eV for each atom of the first-named dopant", "methods_and_checks": ["Single points, in VASP unless another code is named, on r²SCAN+rVV10 structures that the learned potential PET-MAD searched, at 0 K with static nuclei. One-shot HSE06 is HSE06's energy and levels on r²SCAN+rVV10's orbitals, without self-consistency. Each member is in the lowest form that was found to keep its phase and its dopants' depth, and their sites in those needn't be alike. r²SCAN+rVV10's segregation energies, against 4 estimated from annealed surfaces (Y in ZrO2 and Al2O3, Ca in MgO and Mg in Al2O3): 143% off on average (our mark is 50%), and 3 are too large in size; 4 of 4 have the right sign. This missed our marks. Their trends across dopants, and the solution energies, are unchecked. A search with twice the effort, from another seed, found a lower form, by over 0.05 eV a cell, in 3 of 35 of the dopants' depths that keep their phase. The largest gain was 1.05 eV a cell, or 70% of their mean solution energy."], "members": [{"member": "α (corundum, R-3c), (01-12)", "r²SCAN+rVV10": -0.715, "r²SCAN": -0.72, "PBEsol": -0.656, "LDA": -0.666}, {"member": "α (corundum, R-3c), (10-10)", "r²SCAN+rVV10": -2.754, "r²SCAN": -2.77, "PBEsol": -2.405, "LDA": -2.401}], "agreement": {"margin": 0.03, "all methods": {"on_each_member's_sign": {"agree": 2, "disagree": 0}, "on_each_pair's_order": {"agree": 1, "disagree": 0}}, "r²SCAN against r²SCAN+rVV10": {"on_each_member's_sign": {"agree": 2, "disagree": 0}, "on_each_pair's_order": {"agree": 1, "disagree": 0}, "mean_difference": -0.0105, "mean_absolute_difference_as_percent_of_the_mean_size": 0.6, "mean_absolute_difference_in_changes_between_members_as_percent_of_their_mean_size": 0.5}, "PBEsol against r²SCAN+rVV10": {"on_each_member's_sign": {"agree": 2, "disagree": 0}, "on_each_pair's_order": {"agree": 1, "disagree": 0}, "mean_difference": 0.204, "mean_absolute_difference_as_percent_of_the_mean_size": 11.8, "mean_absolute_difference_in_changes_between_members_as_percent_of_their_mean_size": 14.2}, "LDA against r²SCAN+rVV10": {"on_each_member's_sign": {"agree": 2, "disagree": 0}, "on_each_pair's_order": {"agree": 1, "disagree": 0}, "mean_difference": 0.201, "mean_absolute_difference_as_percent_of_the_mean_size": 11.6, "mean_absolute_difference_in_changes_between_members_as_percent_of_their_mean_size": 14.9}}}, {"quantity": "the segregation energy from the second to the top layer, in eV for each atom of the first-named dopant", "methods_and_checks": ["Single points, in VASP unless another code is named, on r²SCAN+rVV10 structures that the learned potential PET-MAD searched, at 0 K with static nuclei. One-shot HSE06 is HSE06's energy and levels on r²SCAN+rVV10's orbitals, without self-consistency. Each member is in the lowest form that was found to keep its phase and its dopants' depth, and their sites in those needn't be alike. r²SCAN+rVV10's segregation energies, against 4 estimated from annealed surfaces (Y in ZrO2 and Al2O3, Ca in MgO and Mg in Al2O3): 143% off on average (our mark is 50%), and 3 are too large in size; 4 of 4 have the right sign. This missed our marks. Their trends across dopants, and the solution energies, are unchecked. A search with twice the effort, from another seed, found a lower form, by over 0.05 eV a cell, in 3 of 35 of the dopants' depths that keep their phase. The largest gain was 1.05 eV a cell, or 70% of their mean solution energy."], "members": [{"member": "α (corundum, R-3c), (01-12)", "r²SCAN+rVV10": -1.805, "r²SCAN": -1.813, "PBEsol": -1.593, "LDA": -1.547}, {"member": "α (corundum, R-3c), (10-10)", "r²SCAN+rVV10": 0.668, "r²SCAN": 0.654, "PBEsol": 0.539, "LDA": 0.566}], "agreement": {"margin": 0.03, "all methods": {"on_each_member's_sign": {"agree": 2, "disagree": 0}, "on_each_pair's_order": {"agree": 1, "disagree": 0}}, "r²SCAN against r²SCAN+rVV10": {"on_each_member's_sign": {"agree": 2, "disagree": 0}, "on_each_pair's_order": {"agree": 1, "disagree": 0}, "mean_difference": -0.011, "mean_absolute_difference_as_percent_of_the_mean_size": 0.9, "mean_absolute_difference_in_changes_between_members_as_percent_of_their_mean_size": 0.2}, "PBEsol against r²SCAN+rVV10": {"on_each_member's_sign": {"agree": 2, "disagree": 0}, "on_each_pair's_order": {"agree": 1, "disagree": 0}, "mean_difference": 0.0415, "mean_absolute_difference_as_percent_of_the_mean_size": 13.8, "mean_absolute_difference_in_changes_between_members_as_percent_of_their_mean_size": 13.8}, "LDA against r²SCAN+rVV10": {"on_each_member's_sign": {"agree": 2, "disagree": 0}, "on_each_pair's_order": {"agree": 1, "disagree": 0}, "mean_difference": 0.078, "mean_absolute_difference_as_percent_of_the_mean_size": 14.6, "mean_absolute_difference_in_changes_between_members_as_percent_of_their_mean_size": 14.6}}}, {"quantity": "the solution energy in the middle, against the dopants' and the host's own compounds, in eV for each atom of the first-named dopant", "methods_and_checks": ["Single points, in VASP unless another code is named, on r²SCAN+rVV10 structures that the learned potential PET-MAD searched, at 0 K with static nuclei. One-shot HSE06 is HSE06's energy and levels on r²SCAN+rVV10's orbitals, without self-consistency. Each member is in the lowest form that was found to keep its phase and its dopants' depth, and their sites in those needn't be alike. r²SCAN+rVV10's segregation energies, against 4 estimated from annealed surfaces (Y in ZrO2 and Al2O3, Ca in MgO and Mg in Al2O3): 143% off on average (our mark is 50%), and 3 are too large in size; 4 of 4 have the right sign. This missed our marks. Their trends across dopants, and the solution energies, are unchecked. A search with twice the effort, from another seed, found a lower form, by over 0.05 eV a cell, in 3 of 35 of the dopants' depths that keep their phase. The largest gain was 1.05 eV a cell, or 70% of their mean solution energy."], "members": [{"member": "α (corundum, R-3c), (01-12)", "r²SCAN+rVV10": 2.515, "r²SCAN": 2.591, "PBEsol": 2.323, "LDA": 2.169}, {"member": "α (corundum, R-3c), (10-10)", "r²SCAN+rVV10": 1.608, "r²SCAN": 1.68, "PBEsol": 1.492, "LDA": 1.353}], "agreement": {"margin": 0.03, "all methods": {"on_each_member's_sign": {"agree": 2, "disagree": 0}, "on_each_pair's_order": {"agree": 1, "disagree": 0}}, "r²SCAN against r²SCAN+rVV10": {"on_each_member's_sign": {"agree": 2, "disagree": 0}, "on_each_pair's_order": {"agree": 1, "disagree": 0}, "mean_difference": 0.074, "mean_absolute_difference_as_percent_of_the_mean_size": 3.6, "mean_absolute_difference_in_changes_between_members_as_percent_of_their_mean_size": 0.4}, "PBEsol against r²SCAN+rVV10": {"on_each_member's_sign": {"agree": 2, "disagree": 0}, "on_each_pair's_order": {"agree": 1, "disagree": 0}, "mean_difference": -0.154, "mean_absolute_difference_as_percent_of_the_mean_size": 7.5, "mean_absolute_difference_in_changes_between_members_as_percent_of_their_mean_size": 8.4}, "LDA against r²SCAN+rVV10": {"on_each_member's_sign": {"agree": 2, "disagree": 0}, "on_each_pair's_order": {"agree": 1, "disagree": 0}, "mean_difference": -0.301, "mean_absolute_difference_as_percent_of_the_mean_size": 14.6, "mean_absolute_difference_in_changes_between_members_as_percent_of_their_mean_size": 10.0}}}, {"quantity": "the solution energy in the top layer, against the dopants' and the host's own compounds, in eV for each atom of the first-named dopant", "methods_and_checks": ["Single points, in VASP unless another code is named, on r²SCAN+rVV10 structures that the learned potential PET-MAD searched, at 0 K with static nuclei. One-shot HSE06 is HSE06's energy and levels on r²SCAN+rVV10's orbitals, without self-consistency. Each member is in the lowest form that was found to keep its phase and its dopants' depth, and their sites in those needn't be alike. r²SCAN+rVV10's segregation energies, against 4 estimated from annealed surfaces (Y in ZrO2 and Al2O3, Ca in MgO and Mg in Al2O3): 143% off on average (our mark is 50%), and 3 are too large in size; 4 of 4 have the right sign. This missed our marks. Their trends across dopants, and the solution energies, are unchecked. A search with twice the effort, from another seed, found a lower form, by over 0.05 eV a cell, in 3 of 35 of the dopants' depths that keep their phase. The largest gain was 1.05 eV a cell, or 70% of their mean solution energy."], "members": [{"member": "α (corundum, R-3c), (01-12)", "r²SCAN+rVV10": -0.006, "r²SCAN": 0.058, "PBEsol": 0.074, "LDA": -0.044}, {"member": "α (corundum, R-3c), (10-10)", "r²SCAN+rVV10": -0.479, "r²SCAN": -0.436, "PBEsol": -0.375, "LDA": -0.481}], "agreement": {"margin": 0.03, "all methods": {"on_each_member's_sign": {"agree": 1, "disagree": 1}, "on_each_pair's_order": {"agree": 1, "disagree": 0}}, "r²SCAN against r²SCAN+rVV10": {"on_each_member's_sign": {"agree": 1, "disagree": 0, "too_close_to_tell": 1}, "on_each_pair's_order": {"agree": 1, "disagree": 0}, "mean_difference": 0.0535, "mean_absolute_difference_as_percent_of_the_mean_size": 22.1, "mean_absolute_difference_in_changes_between_members_as_percent_of_their_mean_size": 4.4}, "PBEsol against r²SCAN+rVV10": {"on_each_member's_sign": {"agree": 1, "disagree": 0, "too_close_to_tell": 1}, "on_each_pair's_order": {"agree": 1, "disagree": 0}, "mean_difference": 0.092, "mean_absolute_difference_as_percent_of_the_mean_size": 37.9, "mean_absolute_difference_in_changes_between_members_as_percent_of_their_mean_size": 5.1}, "LDA against r²SCAN+rVV10": {"on_each_member's_sign": {"agree": 1, "disagree": 0, "too_close_to_tell": 1}, "on_each_pair's_order": {"agree": 1, "disagree": 0}, "mean_difference": -0.02, "mean_absolute_difference_as_percent_of_the_mean_size": 8.2, "mean_absolute_difference_in_changes_between_members_as_percent_of_their_mean_size": 7.6}}}, {"quantity": "the change in the top's vacuum level over the bottom's, with the dopants in the top layer, in eV", "methods_and_checks": ["Single points, in VASP unless another code is named, on r²SCAN+rVV10 structures that the learned potential PET-MAD searched, at 0 K with static nuclei. One-shot HSE06 is HSE06's energy and levels on r²SCAN+rVV10's orbitals, without self-consistency. Each member is in the lowest form that was found to keep its phase and its dopants' depth, and their sites in those needn't be alike. It hasn't been checked against measurements. A search with twice the effort, from another seed, found a lower form, by over 0.05 eV a cell, in 3 of 35 of the dopants' depths that keep their phase. The largest gain was 1.05 eV a cell, or 70% of their mean solution energy. A doped film often has several nearly tied forms, and which is lowest can change the vacuum's step by 1 eV, or as much as its whole size."], "members": [{"member": "α (corundum, R-3c), (01-12)", "r²SCAN+rVV10": -0.96, "r²SCAN": -0.97, "PBEsol": -0.91, "LDA": -0.91}, {"member": "α (corundum, R-3c), (10-10)", "r²SCAN+rVV10": -0.46, "r²SCAN": -0.47, "PBEsol": -0.44, "LDA": -0.44}], "agreement": {"margin": 0.05, "all methods": {"on_each_member's_sign": {"agree": 2, "disagree": 0}, "on_each_pair's_order": {"agree": 1, "disagree": 0}}, "r²SCAN against r²SCAN+rVV10": {"on_each_member's_sign": {"agree": 2, "disagree": 0}, "on_each_pair's_order": {"agree": 1, "disagree": 0}, "mean_difference": -0.01, "mean_absolute_difference_as_percent_of_the_mean_size": 1.4, "mean_absolute_difference_in_changes_between_members_as_percent_of_their_mean_size": 0.0}, "PBEsol against r²SCAN+rVV10": {"on_each_member's_sign": {"agree": 2, "disagree": 0}, "on_each_pair's_order": {"agree": 1, "disagree": 0}, "mean_difference": 0.035, "mean_absolute_difference_as_percent_of_the_mean_size": 4.9, "mean_absolute_difference_in_changes_between_members_as_percent_of_their_mean_size": 6.0}, "LDA against r²SCAN+rVV10": {"on_each_member's_sign": {"agree": 2, "disagree": 0}, "on_each_pair's_order": {"agree": 1, "disagree": 0}, "mean_difference": 0.035, "mean_absolute_difference_as_percent_of_the_mean_size": 4.9, "mean_absolute_difference_in_changes_between_members_as_percent_of_their_mean_size": 6.0}}}]}